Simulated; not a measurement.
{"formula": "CsSrIrH6", "space_group": "P312", "property": "spin–orbit splittings at the band edges", "method": {"name": "r²SCAN with spin–orbit coupling", "program": "dft", "known_error": "In our tests on 11 semiconductors with no atom heavier than tellurium, r²SCAN's split-off energies were typically 5% under the measured ones (in Carrier and Wei, arXiv:cond-mat/0403409), while its gaps are usually too narrow, and its spin splittings have had only one test against measurement (Sakano et al., arXiv:1205.3005)."}, "notes": ["The bands, and so the gap, were made self-consistent with spin–orbit coupling, with no atom moved.", "Coordinates of k are in the reciprocal axes of the conventional cell.", "The remaining notes are on the crystal's structure and ground state.", "The gap in r²SCAN is typically 20 to 30% too narrow, by our tests.", "With spin–orbit coupling a gap in r²SCAN is usually too narrow, so it needn't be nearer the real one than the gap without."], "values": {"r²SCAN_gap_without_the_coupling_eV": 2.83, "r²SCAN_gap_with_the_coupling_eV": 2.48, "valence_top_at": "near k = (0.08, 0.08, 0.5)", "conduction_bottom_at": "Γ", "valence_spin_splitting_meV": 43, "valence_spin_splitting_coefficient_α_eV_Å": 0.13, "conduction_spin_splitting_meV": 0, "conduction_spin_splitting_coefficient_α_eV_Å": "under 0.05"}, "structure": {"cell": {"a": 5.533, "c": 6.239}, "sites": [["Cs", "1a", 0, 0, 0], ["Sr", "1d", "1/3", "2/3", 0.5], ["Ir", "1f", "2/3", "1/3", 0.5], ["H", "6l", 0.4252, 0.1033, 0.6671]], "relaxed_in": "r²SCAN", "starting_structure": "a calculated one from the Alexandria database"}, "ground_state": {"method": "r²SCAN", "program": "dft", "energy_above_hull_meV_per_atom": 94, "magnetic_order": "none"}, "notes_on_the_results": {"notes": ["Without the coupling, neither edge is a threefold level that lies clear of the other bands, so no split-off energy is given.", "Spins at the valence edge: the band's two branches lie 43 meV apart. The edge lies 0.189 Å⁻¹ from A, where time reversal makes them meet, and 9.4 meV higher than the band there. Near A they part by 2αk, with a linear coefficient α of 0.13 eV Å across [0 0 1] and under 0.05 along it. The spins point towards the point or away from it, in a radial pattern, one way where k lies along [0 0 1] and the other way where it lies across that. Their component along any one axis makes up at most 40% of their squared length, with each direction of k weighted by its splitting squared. Rashba's pattern makes up 0% of the spins' squared length, with the same weights.", "Spins at the conduction edge: the band's two branches lie within 1 meV of each other. Near Γ they have no splitting that is linear in k, or one with a coefficient under 0.05 eV Å. The fit gives about 0.020, which is too small to be resolved here."]}, "run_times": {"this_property": ["r²SCAN+SOC single point with band energies (9 atoms, 4×4×4 k-mesh, with a search for the band edges over many further k-points): 21 s on 16 vCPUs (Intel Xeon)."]}}